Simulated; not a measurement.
{"property": "migration barrier of a dopant or an impurity", "host": "BN", "host_structure": "hexagonal", "guest": "Co", "defect": "interstitial Co", "charge": 1, "unpaired_electrons": 2, "choice_of_charge": "A rough first look in r²SCAN tried the charges +3, +2, +1 and 0, and set aside +3, for which it had no lowest form that held its carriers. This one was taken as the lowest of the rest over part of the gap. It needn't be the stable one at a given Fermi level.", "definition": "The highest point of the lowest path that was found on which the guest can travel without end in at least one direction, counted from the defect's lowest form (a form is a relaxed local minimum), at a fixed charge and spin. As for diffusion in equilibrium, the path needn't pass through that form, though a guest that starts there has to get out of it first. The guest may take a host atom's site while that atom stays beside it (within 3.3 Å for the lowest form, unless the path has a lower one, and about 4.7 Å on the way, or 0.3 Å more in the larger cell). It leaves out the energy to form the defect, and any trapping at others.", "method": "Plane-wave PAW DFT in our DFT code, on the host's measured lattice (Wyckoff, Crystal Structures, volume 1, 1963), with the supercell fixed and all atoms free, but for one far atom in each layer, whose two coordinates along the layer were fixed to keep the layers in register. Forms were relaxed from many starts and joined by climbing-image elastic bands, in r²SCAN at 420 eV, in 128 sites with one mean-value k-point. The search then went on from its low forms and hops in 432 sites with the Γ point. In all it took 60 relaxations and 54 bands in r²SCAN. r²SCAN's barrier is from single points on the deciding structures, at 520 eV with one mean-value k-point. HSE06's adds to each of those the change from r²SCAN to HSE06 in the 128-site cell, where both relaxed the forms and the bands. HSE06 had no search of its own. The number of unpaired electrons was held, and a path on which it changes could be lower. A charged cell has a uniform background, and no correction, which would nearly cancel in a barrier. There is no zero-point, thermal, spin–orbit or added dispersion term.", "known_errors": "Against measured barriers of interstitials, r²SCAN missed 13 in covalent semiconductors, mostly silicon, by 0.11 eV on average (at worst 0.75 too low); 5 of H, Li and He in TiO₂, SnO₂ and In₂O₃ by 0.42 eV on average (at worst 1.15 too low); and 10 loosely measured ones, most in nitrides, by 0.43 eV on average (at worst 1.15 too low). HSE06 did about as well. None was of a halogen or in HfO₂, ZrO₂ or Al₂O₃, and a measured barrier can include trapping or be along a harder direction. The search can miss a lower form or path. A second one, with other random starts and twice the effort, moved 3 of 97 barriers by over 0.1 eV. VASP, on the same structures, came within 0.02 eV of 18 r²SCAN barriers of closed-shell defects in hosts with a gap, on average, and 0.11 at worst.", "migration_barrier_eV": {"r2SCAN": 0.76, "HSE06": 0.75}, "r2SCAN_barrier_is_for_travel": "within the (0 0 1) plane", "directions": {"about": "These are r²SCAN's as relaxed, and those by extent count from form A. Directions and planes are in the conventional cell, and stand for their equivalents, which together may span more dimensions than one path does. All but the lowest had a lighter search, and so are upper bounds.", "r2SCAN_barriers_by_extent_of_travel_eV": {"within the (0 0 1) plane": 0.76}}, "path": {"about": "Structures and energies here are r²SCAN's as relaxed, before the final single points, and energies count from form A. A letter stands for all of a form's copies by symmetry, and a hop may be taken either way. Up to five of the lowest forms are listed, with those on the path. Other atoms than those named may lie well off their sites.", "forms": {"A": {"r2SCAN_energy_eV": 0.0, "is": "Co between the sites. Nearest to the guest are 6 N at 2.25 to 2.26 Å and at least 6 B at 2.30 to 2.31 Å."}, "B": {"r2SCAN_energy_eV": 0.74, "is": "Co between the sites. Nearest to the guest are 1 B at 1.97 Å, 1 N at 1.98 Å, 3 N at 2.25 to 2.28 Å and 2 B at 2.46 Å."}, "C": {"r2SCAN_energy_eV": 0.75, "is": "Co between the sites. Nearest to the guest are 2 N at 2.04 to 2.05 Å and 2 B at 2.10 to 2.11 Å."}}, "hops": [{"hop": 1, "between": ["B", "B"], "largest_moves": "Co by 1.5 Å", "r2SCAN_energies_along_it_eV": [0.74, 0.76, 0.76, 0.76, 0.74], "is_the_highest": true}], "a_sequence_of_hops_that_repeats": [1], "at_the_highest_saddle": "Nearest to the guest are 1 B at 2.00 Å, 2 N at 2.01 to 2.10 Å, 1 B at 2.28 Å and 2 N at 2.43 Å.", "r2SCAN_top_of_the_lowest_path_found_that_passes_through_A_as_relaxed_eV": 0.88}, "r2SCAN_as_relaxed_by_sites_in_the_supercell_eV": {"128": 0.77, "432": 0.76, "128, for the larger cell's form and saddle": 0.77}, "structures": {"about": "The cells are the host's measured ones. The atoms are those within 4.5 Å of the guest, in Å from it, as r²SCAN relaxed them. The saddle needn't lie beside the lowest form.", "space_group": "P6_3/mmc (194)", "conventional_cell_ang": [[2.504, 0.0, 0.0], [-1.252, 2.169, 0.0], [0.0, 0.0, 6.661]], "supercell_ang": [[15.024, 0.0, 0.0], [-7.512, 13.011, 0.0], [0.0, 0.0, 19.983]], "lowest_form": ["Co 0.00 0.00 0.00", "N 1.25 0.72 -1.73", "N 0.00 1.44 1.73", "N 1.25 -0.72 1.73", "N 0.00 -1.44 -1.73", "N -1.25 0.72 -1.73", "N -1.25 -0.72 1.73", "B 0.00 1.47 -1.77", "B 1.27 0.74 1.77", "B 0.00 -1.47 1.77", "B -1.28 0.74 1.77", "B 1.27 -0.74 -1.77", "B -1.28 -0.74 -1.77", "B 2.52 1.45 -1.70", "B 2.52 -1.46 1.70", "B 0.00 2.91 1.70", "B -2.52 1.45 -1.70", "B 0.00 -2.91 -1.70", "B -2.52 -1.46 1.70", "N 0.00 2.90 -1.74", "N 2.51 -1.45 -1.74", "N 2.51 1.45 1.74", "N 0.00 -2.90 1.74", "N -2.52 1.45 1.74", "N -2.52 -1.45 -1.74", "N 2.50 2.89 -1.68", "N 3.76 0.72 -1.68", "N 3.76 -0.72 1.68", "N 1.25 3.61 1.68", "N 2.50 -2.89 1.68", "N -1.25 3.61 1.68", "N -2.51 2.89 -1.68", "N 1.25 -3.62 -1.68", "N -3.76 0.72 -1.68", "N -1.25 -3.62 -1.68", "N -2.51 -2.89 1.68", "N -3.76 -0.72 1.68", "B 1.25 3.62 -1.71", "B 3.76 -0.72 -1.71", "B 3.76 0.72 1.71", "B 2.51 2.90 1.71", "B 2.51 -2.90 -1.71", "B -1.26 3.62 -1.71", "B 1.25 -3.62 1.71", "B -2.51 2.90 1.71", "B -1.26 -3.62 1.71", "B -3.77 0.72 1.71", "B -3.77 -0.72 -1.70", "B -2.51 -2.90 -1.70"], "highest_saddle": ["Co 0.00 0.00 0.00", "B 0.00 0.41 -1.96", "N 0.00 0.40 1.97", "N 0.00 -1.05 -1.82", "B 0.00 -1.08 2.00", "N -1.25 1.11 -1.76", "N 1.25 1.11 -1.76", "B -1.28 1.14 1.92", "B 1.28 1.14 1.92", "B -1.27 -1.79 -1.75", "B 1.27 -1.79 -1.75", "N -1.26 -1.77 1.92", "N 1.26 -1.77 1.92", "B -2.52 0.39 -1.71", "B 2.52 0.39 -1.71", "N -2.51 0.40 1.90", "N 2.51 0.40 1.90", "N -2.51 -1.06 -1.71", "N 2.51 -1.06 -1.71", "B -1.25 2.58 -1.67", "B 1.25 2.58 -1.67", "B -2.52 -1.05 1.90", "B 2.52 -1.05 1.90", "N -1.25 2.57 1.87", "N 1.25 2.57 1.87", "N 0.00 3.28 -1.65", "B 0.00 3.30 1.85", "N -1.25 -3.22 -1.66", "N 1.25 -3.22 -1.66", "B -1.25 -3.23 1.85", "B 1.26 -3.23 1.85", "N -3.76 1.11 -1.63", "N 3.76 1.11 -1.63", "B 0.00 -3.95 -1.64", "B -3.77 1.12 1.83", "B 3.77 1.12 1.83", "N 0.00 -3.94 1.82", "N -2.50 3.28 -1.60", "N 2.50 3.28 -1.60", "B -3.77 -1.78 -1.63", "B 3.77 -1.78 -1.63"]}, "warnings_in_any_run_including_those_set_aside": {"cutoff_below_recommended": "The cutoff of 420 eV is below the recommended 500 eV.", "changed_orbitals": "An atom's p, d or f electrons moved to other orbitals or atoms between two SCF runs.", "changed_spin": "The magnetic moment of an atom or the cell changed by 0.4 Bohr magnetons between two SCF runs.", "neb_electronic_states": "The barrier may be based on energies from two different electronic states.", "neb_end_point": "The last end point is at least 0.006 eV higher than another geometry on the same side of the energy maximum, so the barrier from this end point is underestimated.", "lost_moment": "An atom or the cell lost its initial magnetic moment."}, "run_times": ["a first look at one charge, with several r²SCAN relaxations side by side, in our DFT code (129 atoms): 211 s on 16 vCPUs (AMD EPYC).", "a stretch of the search, which is many r²SCAN relaxations and elastic bands, in our DFT code, 3 runs (129 atoms): 539 to 6,495 s each on 16 vCPUs (AMD EPYC).", "r²SCAN single point, in our DFT code, 4 runs (129 atoms): 11 to 30 s each on 16 vCPUs (AMD EPYC).", "a stretch of the search, which is many r²SCAN relaxations and elastic bands, in our DFT code, 2 runs (433 atoms): 4,600 to 7,871 s each on 32 vCPUs (AMD EPYC).", "r²SCAN single point, at the higher cutoff and on the finer mesh, in our DFT code, 3 runs (433 atoms): 198 to 319 s each on 16 vCPUs (AMD EPYC).", "relaxations in r²SCAN and then in HSE06, in our DFT code (129 atoms): 203 s on 16 vCPUs (AMD EPYC).", "elastic bands in r²SCAN and then in HSE06, with their ends' relaxations, in our DFT code, 2 runs (129 atoms): 1,174 to 1,219 s each on 16 vCPUs (AMD EPYC).", "HSE06 single point, in our DFT code (129 atoms): 134 s on 16 vCPUs (AMD EPYC)."]}